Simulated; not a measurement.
{"formula": "Sc4SiTeSe2", "space_group": "P2/m", "property": "relaxed structure and formation energy", "method": {"name": "r²SCAN", "program": "dft", "known_error": "On compounds other than oxides and halides in our tests, it missed measured formation enthalpies by 0.06 eV per atom and volumes by 1.6% on average. Its competing phases and elements may have used any of our builds. Put on one zero, their energies agreed within 0.13 meV per atom in nine of ten, but about one magnetic run in fifty ended in another state."}, "notes": ["A learned potential took the relaxation's first steps, and DFT finished it. No distortion of lower symmetry was looked for, except any that an order of spins or orbitals brings, so the crystal may be unstable against one.", "The values with spin–orbit coupling rest on a further run, with no atom moved. All the others leave it out.", "The hull is built from a list of measured and predicted phases of these elements, in the same method. Most of those were relaxed by a learned potential and then loosely by DFT, which in a few left the potential's cell as it was.", "In our tests the cohesive energies of 22 transition metals missed by 0.4 eV per atom on average, and a compound carries its elements' errors in proportion.", "The states at the Fermi level are averaged over about 0.1 eV.", "A label such as Sc1 counts that element's sites, in the structure's order.", "Our list of phases has no other structure of this formula, so none was compared."], "structure": {"cell": {"a": 6.813, "b": 3.919, "c": 6.915, "beta": 109.22}, "sites": [["Sc", "2m", 0.2558, 0, 0.7799], ["Sc", "2n", 0.2412, 0.5, 0.2275], ["Si", "1a", 0, 0, 0], ["Te", "1f", 0, 0.5, 0.5], ["Se", "1e", 0.5, 0.5, 0], ["Se", "1g", 0.5, 0, 0.5]], "relaxed_in": "r²SCAN", "before_relaxation": {"source": "a calculated one from the Alexandria database", "space_group": "P2/m", "cell": {"a": 6.81, "b": 3.925, "c": 6.933, "beta": 109.29}, "sites": [["Sc", "2m", 0.2564, 0, 0.7801], ["Sc", "2n", 0.2416, 0.5, 0.2275], ["Si", "1a", 0, 0, 0], ["Te", "1f", 0, 0.5, 0.5], ["Se", "1e", 0.5, 0.5, 0], ["Se", "1g", 0.5, 0, 0.5]]}}, "values": {"formation_energy_eV_per_atom": -1.459, "energy_above_hull_meV_per_atom": 39, "cohesive_energy_eV_per_atom": 4.97, "band_gap_eV": 0.0, "states_at_fermi_level_per_eV_per_atom": 0.42, "unenhanced_sommerfeld_coefficient_mJ_per_K2_per_mol_of_atoms": 0.98, "density_g_per_cm3": 4.7, "volume_Å3_per_atom": 21.79, "magnetic_order": "none", "formation_energy_with_spin_orbit_eV_per_atom": -1.456, "band_gap_with_spin_orbit_eV": 0.0, "states_at_fermi_level_with_spin_orbit_per_eV_per_atom": 0.42, "dimensions_of_bonding": 3, "is_polar": false, "nearest_neighbours_Å": {"Sc–Si": 2.66, "Sc–Se": 2.69, "Sc–Te": 2.88}, "neighbours": {"Sc1": "1 Si at 2.66 Å, 3 Se (2 at 2.69 and 1 at 2.94 Å), 2 Te at 2.90 Å and 3 Sc (2 at 3.69 and 1 at 3.70 Å)", "Sc2": "2 Si at 2.70 Å, 3 Se (1 at 2.72 and 2 at 2.88 Å), 1 Te at 2.88 Å and 3 Sc (2 at 3.69 and 1 at 3.73 Å)", "Si": "6 Sc (2 at 2.66 and 4 at 2.70 Å) [octahedron, angles 87 to 93°]", "Te": "6 Sc (2 at 2.88 and 4 at 2.90 Å)", "Se1": "6 Sc (4 at 2.69 and 2 at 2.72 Å)", "Se2": "6 Sc (4 at 2.88 and 2 at 2.94 Å)"}, "shortest_distances_of_other_pairs_Å": {"Si–Si": 3.92}, "lowest_mixture_of_other_formulas": [{"formula": "Sc4SiSe3", "space_group": "P2/c", "share_of_atoms": 0.5, "formation_energy_eV_per_atom": -1.625, "structure_is_by_analogy": true}, {"formula": "Sc5Te6", "space_group": "P-3m1", "share_of_atoms": 0.229, "formation_energy_eV_per_atom": -1.433, "structure_is_by_analogy": true}, {"formula": "Sc3SiSe2", "space_group": "C2/c", "share_of_atoms": 0.188, "formation_energy_eV_per_atom": -1.545, "structure_is_from": "Alexandria"}, {"formula": "Sc5Si3", "space_group": "P6_3/mcm", "share_of_atoms": 0.083, "formation_energy_eV_per_atom": -0.81, "structure_is_from": "the Materials Project"}], "energy_above_that_mixture_meV_per_atom": 39}, "notes_on_the_results": {"notes": ["Through its 2 Te and 3 Se, Sc1 shares edges with 8 Sc, and corners with 9 Sc (Sc–Se/Te–Sc 85 to 180°). Through its 1 Te and 3 Se, Sc2 shares edges with 5 Sc, and corners with 10 Sc (Sc–Se/Te–Sc 85 to 180°). That count leaves out Si.", "The formation energy is relative to hcp Sc (ferromagnetic in r²SCAN, unlike the real metal; the moments lower that metal by about 40 meV per Sc atom), diamond Si, trigonal Te and trigonal Se.", "No lower state came from starting with parallel spins."]}, "run_times": {"relaxation_and_ground_state": ["The learned potential PET-MAD, first guess at the structure, which DFT may not use (8 atoms): 16 s on 4 vCPUs (AMD EPYC).", "r²SCAN single point, 2 runs (8 atoms): 13 s (54 k-points, spin-polarised) and 13 s (225 k-points, light settings) on 4 vCPUs (AMD EPYC).", "r²SCAN single point, 3 runs (8 atoms): from 7 s (225 k-points, spin-polarised, light settings) to 10 s (490 k-points) on 16 vCPUs (AMD EPYC), summing to 27 s.", "r²SCAN relaxation (8 atoms, 240 k-points, 5 steps): 14 s on 16 vCPUs (AMD EPYC).", "r²SCAN single point with band energies (8 atoms, 250 k-points, bands at 366 k-points): 15 s on 16 vCPUs (AMD EPYC).", "r²SCAN single point with density of states (8 atoms, 120 k-points, 960-point k-mesh for the density of states): 11 s on 16 vCPUs (AMD EPYC).", "r²SCAN+SOC single point with density of states (8 atoms, 120 k-points, 960-point k-mesh for the density of states): 34 s on 16 vCPUs (AMD EPYC).", "Together these used 30 vCPU-minutes."]}}